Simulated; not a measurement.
{"formula": "CaNiF6", "space_group": "R-3", "property": "lattice thermal conductivity", "of": {"temperature_K": 300}, "method": {"name": "the phonons' Boltzmann equation with three-phonon, four-phonon and isotope scattering, and wave-like tunnelling between branches, on forces from r²SCAN+U", "program": "Our DFT code, phono3py 4.13 and FourPhonon 1.3, with our own scripts for the force constants", "known_error": "In our test of r²SCAN near 300 K on 7 crystals with such strongly damped phonons, it was typically a factor of 1.4 from the measured value, and mostly too low."}, "notes": ["The crystal is taken as perfectly ordered, and any mixing of its elements on one kind of site, as in a solid solution, would usually lower the conductivity, and greatly if their masses differ widely.", "The conductivity is a mean over directions, for the perfect lattice as it is at 0 K, whether or not that survives to this temperature.", "The force constants were fitted to the forces in 170 randomly displaced supercells, with Born charges found by perturbation theory in our DFT code with r²SCAN+U.", "The strongest bonds set the cubic forces' share, which says little of a loosely held atom.", "The carriers' medians are weighted by the heat that each mode carries, and that of the free path needn't be the product of the other two. These medians follow whichever modes still carry the heat, so more scattering can raise them.", "Branches are counted from the lowest at each wavevector.", "The phonons' mesh has 1,089 wavevectors, and a listed mode's share of the heat is that of all its equivalent wavevectors together. The modes nearest Γ also stand for the longer waves that the mesh misses, so their shares, and those of the lowest frequencies, depend on the mesh. The four-phonon rates are sampled at random, so the lifetime and share of a mode that is scattered mostly that way can be far off.", "Tunnelling between branches is in the conductivity, and is left out of the shares of the heat and of the medians.", "Wavevectors q are in the reciprocal axes of the conventional cell.", "These calculations were built for searches that have targets. A number that is said to meet or count for no target, or not to be judged, is one that we don't rely on.", "The remaining notes are on the crystal's structure and ground state.", "In a compound of low-spin Fe, Co or Ni without moments, the gap in r²SCAN+U can be too wide as well as too narrow."], "caution": "Some of these results are doubtful; see the notes after them.", "structure": {"cell": {"a": 5.032, "c": 13.985}, "sites": [["Ca", "3a", 0, 0, 0], ["Ni", "3b", 0, 0, 0.5], ["F", "18f", 0.0192, 0.2958, 0.4263]], "relaxed_in": "r²SCAN+U (U = 2.4 eV on Ni)", "starting_structure": "a calculated one from the Materials Project"}, "values": {"conductivity_W_per_m_K": 1.4, "conductivity_by_axis_W_per_m_K": {"a": 1.3, "b": 1.3, "c": 1.6}, "isotopically_pure_conductivity_W_per_m_K": 1.4, "conductivity_in_100_nm_grains_W_per_m_K": 1.3, "conductivity_by_axis_within_one_100_nm_grain_W_per_m_K": {"a": 1.2, "b": 1.2, "c": 1.5}, "frequency_below_which_heat_is_carried_in_100_nm_grains_cm-1": {"50%": 46, "90%": 243}, "percent_of_heat_by_the_lowest_three_branches_in_100_nm_grains": 70, "lattice_thermal_diffusivity_mm2_per_s": 0.53, "isochoric_heat_capacity_MJ_per_m3_K": 2.59, "heat_carriers": {"median_free_path_nm": 6.3, "median_speed_km_per_s": 2.8, "median_lifetime_ps": 2.1, "percent_of_heat_capacity_that_carries_half_the_heat": 0.83}, "frequency_below_which_heat_is_carried_cm-1": {"50%": 43, "90%": 235}, "percent_of_heat_by_frequency_cm-1": {"0 to 50": 60, "50 to 100": 16, "100 to 150": 9, "150 to 200": 1, "200 to 250": 6, "250 to 300": 4, "over 300": 4}, "percent_of_heat_by_branch": {"1": 25, "2": 31, "3": 18, "4": 5, "5": 4, "6": 3, "7 to 24": 15}, "modes_that_carry_the_most_heat": [{"branch": 2, "at": "q = (1/11, 0, 0)", "equivalent_wavevectors": 6, "frequency_cm-1": 22, "speed_km_per_s": 4.9, "lifetime_ps": 7.9, "percent_of_heat": 6.9}, {"branch": 3, "at": "q = (1/11, 0, 0)", "equivalent_wavevectors": 6, "frequency_cm-1": 29, "speed_km_per_s": 5.0, "lifetime_ps": 6.1, "percent_of_heat": 5.6}, {"branch": 1, "at": "q = (1/11, 0, 0)", "equivalent_wavevectors": 6, "frequency_cm-1": 11, "speed_km_per_s": 3.6, "lifetime_ps": 9.6, "percent_of_heat": 4.6}, {"branch": 2, "at": "q = (0, 1/11, 1/3)", "equivalent_wavevectors": 6, "frequency_cm-1": 27, "speed_km_per_s": 3.7, "lifetime_ps": 7.0, "percent_of_heat": 3.6}, {"branch": 3, "at": "q = (0, 0, 1/3)", "equivalent_wavevectors": 2, "frequency_cm-1": 35, "speed_km_per_s": 4.2, "lifetime_ps": 7.8, "percent_of_heat": 2.2}, {"branch": 3, "at": "q = (1/11, 0, 1/3)", "equivalent_wavevectors": 6, "frequency_cm-1": 47, "speed_km_per_s": 4.5, "lifetime_ps": 2.8, "percent_of_heat": 2.1}, {"branch": 1, "at": "q = (1/11, 1/11, 1/3)", "equivalent_wavevectors": 6, "frequency_cm-1": 31, "speed_km_per_s": 3.3, "lifetime_ps": 6.7, "percent_of_heat": 2.1}, {"branch": 2, "at": "q = (1/11, 1/11, 0)", "equivalent_wavevectors": 6, "frequency_cm-1": 37, "speed_km_per_s": 4.5, "lifetime_ps": 3.5, "percent_of_heat": 2.1}], "heat_capacity_weighted_anharmonic_linewidth_percent_of_frequency": 7.8, "that_linewidth_without_four_phonon_scattering_percent": 4.2, "cubic_forces_at_classical_thermal_displacements_percent_of_harmonic": 16, "four_phonon_percent_of_heat_carrying_phonons_scattering": 41, "tunnelling_percent_of_conductivity": 28}, "ground_state": {"method": "r²SCAN+U", "program": "our DFT code", "energy_above_hull_meV_per_atom": 0, "magnetic_order": "none"}, "repeats": [{"of": "the phonons' Boltzmann equation", "report": ["Lattice thermal conductivity from VASP's r²SCAN+U: not settled, since its phonons' widths are on average 8.9% of their frequencies, where the limit is 8%, so at 300 K its vibrations are too anharmonic to be treated as weakly scattered waves of the lattice at rest. Without four-phonon scattering, whose calculated rates are unsure once they are so high, the mean width would be 4.6%. None of the phonons that were calculated is imaginary. VASP repeated the displaced supercells, on our DFT code's structure, and its restoring forces differ by 1.4%. The whole fit was made again, to its forces alone.", "The solution itself came to 1.34 W/(m K), as a mean over directions. That and the figures below may be far off, and meet no target. In our tests, crystals that were too anharmonic mostly came out at 0.4 to 0.9 times their measured conductivities, but CuI at 4 times. phono3py solved the phonons' Boltzmann equation with three-phonon and isotope scattering, and FourPhonon's rates of four-phonon scattering. The force constants were fitted to the forces of VASP's r²SCAN+U in 170 randomly displaced supercells, with Born charges found by perturbation theory in our DFT code with r²SCAN+U.", "It is 1.21 in the plane of a and b, and 1.60 along c.", "The heat capacity is 2.59 MJ/(m³ K). In displacements as large as classical thermal motion's, the cubic forces are 16% of the harmonic ones. The strongest bonds set that figure, which says little of a loosely held atom. Over all the modes, most of which carry little heat, the phonons' widths are on average 8.9% of their frequencies, and would be 4.6% without four-phonon scattering. Four-phonon collisions make 34% of the scattering of those that carry the heat.", "Half of the heat is carried by phonons below 42 cm⁻¹, and nine tenths below 237, in a spectrum that reaches 709 and whose widest gap runs from 383 to 547. Half is carried by free paths of over 6.6 nm, in modes that hold 0.69% of the heat capacity. Half is carried by phonons that are faster than 3.0 km/s, and half by those that live longer than 2.2 ps. These medians follow whichever modes still carry the heat, so more scattering can raise them.", "It would be 56% higher without four-phonon scattering, the same with one isotope of each element, and the same by relaxation times. Tunnelling between modes gives 31% of it, or 0.42 W/(m K), which is left out of the shares of the heat above. Our own correction for the longest sound waves, which phono3py's mesh samples poorly, gives 10% of it. In grains of 100 nm, whose walls scatter every phonon, it is 1.22 W/(m K), or 91% as much. That includes 0.42 W/(m K) of tunnelling, which was calculated again with the walls' scattering added to the modes' widths. Tunnelling isn't calculated again for the mean values without four-phonon scattering and with one isotope of each element, but is held at 0.42 W/(m K).", "At 300 K its phonons are strongly damped. Heat then also shifts their frequencies, which is left out, and can change the value by a third or more.", "Any Born charges are our DFT code's, and the same programs solved the Boltzmann equation for both."], "run_times": {"this_calculation": ["phono3py and FourPhonon, phonon Boltzmann transport with three-phonon scattering and randomly sampled four-phonon processes, after a fit of force constants to given forces (8 atoms, 1,089 three-phonon q-points): 3.4 min on 16 vCPUs (AMD EPYC)."]}}], "notes_on_the_results": {"notes": ["The conductivity would be 69% higher without four-phonon scattering, and unchanged in the relaxation-time approximation.", "Our own correction for the longest sound waves, which phono3py's mesh samples poorly, gives 10% of the conductivity.", "The grains' walls are taken to scatter every phonon. The conductivity in grains includes 0.39 W/(m K) of tunnelling, which was calculated again with the walls' scattering added to the modes' widths. The values by axis within one grain include tunnelling.", "Tunnelling isn't calculated again for the mean values without four-phonon scattering and with one isotope of each element, but is held at 0.39 W/(m K).", "By the fitted force constants, the lowest optical mode at Γ is 119 cm⁻¹, with 100% of its kinetic energy on F; and the lowest mode of the waves that double the cell, at q = (0, 1/2, 1), is 38 cm⁻¹, moving the atoms mostly perpendicular to c, with 51% of its kinetic energy on F, 28% on Ni and 20% on Ca. Under 40 cm⁻¹ the fit can be off by tens of cm⁻¹, and can hide a weak instability. A mode can be low because its atoms are heavy, so these shares needn't show which atom is held most loosely.", "At 300 K its phonons are strongly damped. Heat then also shifts their frequencies, which is left out, and can change the value by a third or more.", "A separate calculation of its harmonic spectrum, by frozen waves, found no imaginary mode at its own wavevectors."]}, "run_times": {"this_property": ["Our DFT code, r²SCAN+U single point, 174 runs: from 7 s (24 atoms, 9 k-points) to 29 s (40 atoms, 12 k-points) on 4 vCPUs (AMD EPYC), summing to 45 min.", "Our DFT code, r²SCAN+U DFPT permittivity and Born charges with their ground state (8 atoms, 162 k-points, further k-points of its own for the field's response): 12 s on 16 vCPUs (AMD EPYC).", "phono3py and FourPhonon, phonon Boltzmann transport with three-phonon scattering and randomly sampled four-phonon processes, after a fit of force constants to given forces (8 atoms, 1,089 three-phonon q-points): 3.4 min on 16 vCPUs (AMD EPYC)."]}}